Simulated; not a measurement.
{"formula": "La2Ce3YN6", "space_group": "C2/m", "property": "relaxed structure and formation energy", "method": {"name": "r²SCAN", "program": "dft", "known_error": "On compounds other than oxides and halides in our tests, it missed measured formation enthalpies by 0.06 eV per atom and volumes by 1.6% on average. Its competing phases and elements may have used any of our builds. Put on one zero, their energies agreed within 0.13 meV per atom in nine of ten, but about one magnetic run in fifty ended in another state."}, "notes": ["A learned potential took the relaxation's first steps, and DFT finished it. No distortion of lower symmetry was looked for, except any that an order of spins or orbitals brings, so the crystal may be unstable against one.", "The hull is built from a list of measured and predicted phases of these elements, in the same method. Most of those were relaxed by a learned potential and then loosely by DFT, which in a few left the potential's cell as it was.", "In our tests the cohesive energies of 22 transition metals missed by 0.4 eV per atom on average, and a compound carries its elements' errors in proportion.", "The states at the Fermi level are averaged over about 0.1 eV.", "A label such as Ce1 counts that element's sites, in the structure's order.", "Our list of phases has no other structure of this formula, so none was compared.", "r²SCAN leaves the 4f electron of trivalent Ce at the Fermi level, which can make an insulator a metal. A partly filled 4f shell has several states in r²SCAN, and a calculation can end in one that is up to 0.1 eV per atom above the lowest.", "r²SCAN can give a metal moments that are too large, or that the real one lacks, and can choose the wrong order.", "The moment on Ce is the spin alone, without the orbital moment, which opposes the spin and is usually larger."], "caution": "Some of these results are doubtful; see the notes after them.", "structure": {"cell": {"a": 6.271, "b": 10.868, "c": 6.253, "beta": 109.47}, "sites": [["La", "4g", 0, 0.167, 0], ["Ce", "2c", 0, 0, 0.5], ["Ce", "4h", 0, 0.3355, 0.5], ["Y", "2b", 0, 0.5, 0], ["N", "4i", 0.268, 0, 0.2609], ["N", "8j", 0.2454, 0.341, 0.2587]], "relaxed_in": "r²SCAN", "before_relaxation": {"source": "a calculated one from the Alexandria database", "space_group": "C2/m", "cell": {"a": 6.259, "b": 10.843, "c": 6.235, "beta": 109.52}, "sites": [["La", "4g", 0, 0.1669, 0], ["Ce", "2c", 0, 0, 0.5], ["Ce", "4h", 0, 0.3351, 0.5], ["Y", "2b", 0, 0.5, 0], ["N", "4i", 0.2689, 0, 0.2654], ["N", "8j", 0.2477, 0.3404, 0.2644]]}}, "values": {"formation_energy_eV_per_atom": -1.672, "energy_above_hull_meV_per_atom": 18, "cohesive_energy_eV_per_atom": 6.06, "band_gap_eV": 0.0, "states_at_fermi_level_per_eV_per_atom": 0.56, "unenhanced_sommerfeld_coefficient_mJ_per_K2_per_mol_of_atoms": 1.31, "density_g_per_cm3": 7.2, "volume_Å3_per_atom": 16.74, "magnetic_order": "antiferromagnetic", "kind_of_order_is_decided_in_this_method": false, "net_moment_μB_per_formula_unit": 0.0, "dimensions_of_bonding": 3, "is_polar": false, "nearest_neighbours_Å": {"Ce–N": 2.47, "Y–N": 2.51, "La–N": 2.63}, "neighbours": {"La": "6 N (4 at 2.63 and 2 at 2.64 Å), 6 Ce at 3.62 Å, 3 La (2 at 3.62 and 1 at 3.63 Å) and 3 Y at 3.62 Å [LaN₆ octahedron]", "Ce1": "6 N (4 at 2.49 and 2 at 2.60 Å), 6 Ce (4 at 3.61 and 2 at 3.65 Å), 2 Y at 3.62 Å and 4 La at 3.62 Å [CeN₆ octahedron, angles 87 to 93°]", "Ce2": "6 N (2 at 2.47, 2 at 2.49 and 2 at 2.63 Å), 6 Ce at 3.58 to 3.65 Å, 2 Y at 3.60 Å and 4 La at 3.62 Å [CeN₆ octahedron, angles 86 to 93°]", "Y": "6 N (4 at 2.51 and 2 at 2.52 Å), 6 Ce (4 at 3.60 and 2 at 3.62 Å) and 6 La at 3.62 Å [YN₆ octahedron, angles 87 to 93°]", "N1": "3 Ce (2 at 2.47 and 1 at 2.60 Å), 1 Y at 2.52 Å and 2 La at 2.64 Å", "N2": "3 Ce (2 at 2.49 and 1 at 2.63 Å), 1 Y at 2.51 Å and 2 La at 2.63 Å"}, "lowest_mixture_of_other_formulas": [{"formula": "LaCeN2", "space_group": "R-3m", "share_of_atoms": 0.667, "formation_energy_eV_per_atom": -1.619, "structure_is_from": "the Materials Project"}, {"formula": "CeN", "space_group": "Fm-3m", "share_of_atoms": 0.167, "formation_energy_eV_per_atom": -1.7, "structure_is_from": "the Materials Project"}, {"formula": "YN", "space_group": "Fm-3m", "share_of_atoms": 0.167, "formation_energy_eV_per_atom": -1.959, "structure_is_from": "the Materials Project"}], "energy_above_that_mixture_meV_per_atom": 18}, "notes_on_the_results": {"notes": ["Through its 6 N, La shares edges with 3 La, 6 Ce and 3 Y, and corners with 6 Ce. Through its 6 N, each Ce shares edges with 4 La, 6 Ce and 2 Y, and corners with 4 La and 2 Y. Through its 6 N, Y shares edges with 6 La and 6 Ce, and corners with 6 Ce.", "The formation energy is relative to double hcp La, fcc Ce, hcp Y (ferromagnetic in r²SCAN, unlike the real metal; the moments lower that metal by about 40 meV per Y atom) and N₂ molecules.", "The magnetic order is undecided, since the lowest states are too close to rank with confidence."]}, "run_times": {"relaxation_and_ground_state": ["The learned potential PET-MAD, first guess at the structure, which DFT may not use (12 atoms): 13 s on 4 vCPUs (AMD EPYC).", "r²SCAN single point, 2 runs (12 atoms): 12 s (60 k-points, spin-polarised) and 19 s (192 k-points, light settings) on 4 vCPUs.", "r²SCAN single point, 19 runs (spin-polarised): from 12 s (12 atoms, 192 k-points, light settings) to 2.1 min (48 atoms, 60 k-points, light settings) on 16 vCPUs, summing to 12 min.", "r²SCAN relaxation (12 atoms, 6×6×6 k-mesh, spin-polarised, 6 steps): 35 s on 16 vCPUs (Intel Xeon).", "r²SCAN single point with band energies (24 atoms, 256 k-points, bands at 180 k-points, spin-polarised): 3.0 min on 16 vCPUs (Intel Xeon).", "Together these used 4.1 vCPU-hours."]}}